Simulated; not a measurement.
{"formula": "K3ZnFe2F9", "space_group": "C2", "property": "band gap", "method": {"name": "HSE06, without phonons or spin–orbit coupling", "program": "dft", "known_error": "In our tests on 44 magnetic insulators of 3d metals, HSE06 missed the measured gap, mostly an edge of absorption, by 0.7 eV on average, and was usually too wide."}, "notes": ["Excitations within a partly filled d shell can absorb light far below this gap.", "Coordinates of k are in the reciprocal axes of the conventional cell.", "The remaining notes are on the crystal's structure and ground state.", "r²SCAN+U can choose the wrong magnetic order, or give one to a crystal that really has none.", "With a U, an order of the d orbitals can distort a crystal far more than it really does."], "values": {"band_gap_eV": 3.67, "gap_type": "indirect", "valence_top_at": "zone-boundary point k = (1, 0, −0.5)", "conduction_bottom_at": "Γ", "least_direct_gap_eV": 3.71, "least_direct_gap_at": "Γ", "sizes_of_the_largest_moments_within_atomic_spheres_μB": {"Fe": 3.44}}, "structure": {"cell": {"a": 10.074, "b": 5.77, "c": 7.099, "beta": 90.69}, "sites": [["K", "2a", 0, 0, 0], ["K", "4c", 0.1658, 0.5078, 0.3346], ["Zn", "2b", 0, 0.0081, 0.5], ["Fe", "4c", 0.1673, 0.503, 0.8312], ["F", "2a", 0, 0.4954, 0], ["F", "4c", 0.084, 0.7661, 0.6656], ["F", "4c", 0.0854, 0.2629, 0.6616], ["F", "4c", 0.1613, 0.0116, 0.335], ["F", "4c", 0.2491, 0.7368, 0.0034]], "relaxed_in": "r²SCAN+U (U = 2.5 eV on Fe)", "starting_structure": "a calculated one from the Alexandria database"}, "ground_state": {"method": "r²SCAN+U", "program": "dft", "energy_above_hull_meV_per_atom": 2, "band_gap_eV": 3.06, "magnetic_order": "antiferromagnetic"}, "notes_on_the_results": {"notes": ["The remaining notes are on the crystal's structure and ground state.", "The crystal's relaxation began in space group P-3m1 with 15 atoms in the primitive cell, and didn't keep that symmetry."]}, "run_times": {"this_property": ["HSE06 single point with band energies (15 atoms, 36 k-points, bands at 4 k-points, spin-polarised): 1.7 min on 16 vCPUs (Intel Xeon)."]}}